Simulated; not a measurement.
{"formula": "Cu3PtO6", "space_group": "R3", "property": "magnetic moments under pressure", "method": {"name": "r²SCAN, from cells of slightly less and more volume with the shape and atoms relaxed, at 0 K", "program": "dft", "known_error": "In our tests of r²SCAN on three strongly magnetic metals, the net moment's fall with pressure was within 12% of the measured one in two of them, but three times too small in YFe₂, and in 29 crystals whose d ln m/d ln V was 1 or more, another meta-GGA found no magnetic order in half, and typically differed by a factor of two in the rest."}, "notes": ["The values leave out spin–orbit coupling.", "The remaining notes are on the crystal's structure and ground state.", "Without a U, r²SCAN can turn an insulating oxide or halide with moments into a metal.", "r²SCAN can give a metal moments that are too large, or that the real one lacks, and can choose the wrong order."], "caution": "The crystal's structure or ground state is in some doubt; see the notes after the results.", "structure": {"cell": {"a": 5.047, "c": 13.603}, "sites": [["Cu", "3a", 0, 0, 0], ["Cu", "3a", 0, 0, 0.2007], ["Cu", "3a", 0, 0, 0.4927], ["Pt", "3a", 0, 0, 0.6919], ["O", "9b", 0.0071, 0.6993, 0.5967], ["O", "9b", 0.0285, 0.3613, 0.7627]], "relaxed_in": "r²SCAN", "starting_structure": "a calculated one from the Alexandria database"}, "values": {"log_moment_slope_with_log_volume": 0.08, "hydrostatic_bulk_modulus_GPa": 202}, "ground_state": {"method": "r²SCAN", "program": "dft", "energy_above_hull_meV_per_atom": 52, "magnetic_order": "antiferromagnetic"}, "notes_on_the_results": {"notes": ["With 2% less and more volume (steps of 0.02 in ln V), and the shape and atoms relaxed, in the same magnetic order, the pressure changes by +4.23 and −3.83 GPa, which is a bulk modulus of 202 GPa. Each 1% of volume changes a by 0.29% and c by 0.42%.", "The integral of the spin density's size, which is 0.37 μB per atom, changes by −0.18% when squeezed and by +0.13% when stretched, so d ln m/d ln V is 0.08.", "The remaining notes are on the crystal's structure and ground state.", "In its magnetic order, a distortion strains the crystal by up to 1.5% and shifts atoms by up to 0.04 Å, which is averaged out in the structure that is given."]}, "run_times": {"this_property": ["r²SCAN relaxation in a fixed cell, 9 runs (20 atoms, 432 k-points, spin-polarised): from 97 s to 3.3 min (both of those: 5 steps) on 16 vCPUs (AMD EPYC), summing to 22 min."]}}